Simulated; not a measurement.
{"property": "capture of carriers at a defect's level", "host": "4H-SiC", "formula": "SiC", "space_group": "P6_3mc", "defect": "an interstitial Fe", "symbol": "Fe_i", "level": "(+2/+1)", "method": "Every value is calculated by DFT, and not measured, in our plane-wave PAW DFT code. Each is under its method's name: the screened hybrid HSE06; DD-r²SCAN, which is r²SCAN with a share of 1/ε∞ = 0.151 of unscreened exact exchange; the middle-range hybrid HISS; or plain r²SCAN, whose gap is too narrow. The cell has 160 sites, on r²SCAN's lattice, with a shifted 2×2×2 k-mesh and smooth cutoffs centred on 390 eV (HSE06 and HISS) and 510 eV (DD-r²SCAN and r²SCAN). Each charge's start came from a search of many sites, shapes and spins in r²SCAN and HSE06. HSE06 relaxed those starts. To find two states that a downhill path joins, one charge's structure is then given the other charge and relaxed. Each method relaxed both states at those spins, and followed each along the line through the minima, with closed shells kept unpolarised. Lower electronic states were searched for at both minima's structures, and not at the other points. The points take a looser SCF tolerance than the default, which moved a test's energy by under 0.2 meV. Where the carrier leaves its orbital on the defect, the difference of the two curves is extended as a straight line. Levels have Kumagai and Oba's correction (Phys. Rev. B 89, 195205), and count from that method's own band edges. The ions beyond the cell are added, as a second vibration that a point charge displaces, to the relaxation energies, Huang–Rhys factors, light, barriers and cross-sections. Cross-sections follow Alkauskas, Yan and Van de Walle (Phys. Rev. B 90, 075202), on each method's anharmonic curves. All take HSE06's electron–phonon coupling with the bands within 26 meV of the edge, uncorrected for the cell's charge, and a point charge's Sommerfeld factor at HSE06's harmonic mean mass. That analysis is by our own code. There is no spin–orbit coupling, dispersion term, vibrational entropy or narrowing of the gap by vibrations.", "lab_check": {"result": "This kind missed most of the marks that were set before it was compared with measurements. Only its levels passed. The figures are HSE06's, mostly for Si, Ge and GaN, and no gate oxide or silicon nitride was checked.", "levels": "Passed in HSE06 and DD-r²SCAN, and missed in the other two. 55 of 57 were found, and missed by 0.13 eV on average (10% of the gap), and by up to 0.67. DD-r²SCAN's missed by 0.13, HISS's by 0.18 and r²SCAN's by 0.28. Differences within a host missed by 0.14 eV, which is 90% of their mean size, though those over 0.2 eV had the right sign in 93% of pairs. The only three in oxides (Ga₂O₃ and ZnO) were all about 0.4 eV too shallow (34 to 71% of their depth). HSE06's gaps of GaN and AlN are 8% too narrow, and the other hybrids' 5 to 16% too wide. Oxides' gaps may be further off.", "relaxation_energies": "Missed. 20 were too large by 0.17 eV on average (53% of the measured mean), as an offset and not a factor, and the other hybrids' were larger still. In GaN about 0.07 eV of that comes from how the measured ones are defined. Changes within a host were good to 28%, and those over 0.1 eV had the right sign in 96% of pairs. Ten phonon energies were 37% too low, largely as they leave out the ions beyond the cell.", "light": "Missed. All 16 energies were too low, by 0.45 eV on average (17%; DD-r²SCAN's missed by 12% and HISS's by 11%) and by up to 1.3 in ZnO, though changes over 0.2 eV within a host all had the right sign. Ten widths in GaN were within 11% on average, but their order was unreliable.", "cross_sections": "Missed badly. 30 of 44 got a value. The 16 that release under three times their relaxation energy were off by a median factor of 10, and by up to 10⁵. The other 14 were off by a median factor of about 6,000, and by up to 10¹⁰ or more, nearly all too low, as were all 7 at attractive centres.", "barriers": "Missed. The cross-sections' own had a value for only 11, which missed by 0.02 eV on average, or as much as their size. Of the 16 classical barriers on the curves, 8 were under 0.1 eV, and the rest were 0.12 to 2.3 eV. So a high barrier or a small cross-section here doesn't show that the real capture is slow."}, "known_error": "A random sample, of 69 levels of 25 defects, was repeated in HSE06 in a cell about twice as large, at one k-point. In gaps over 2 eV the levels moved by 0.3% of the gap on average, the relaxation energies by 1.5% of their mean and the barriers by 5% of theirs. In narrower gaps those were 1.3%, 7% and 27%, the last mostly in a few cases. Cross-sections typically moved under twofold, but at worst by over 10⁵ (in Ge). By the later, fuller set of those repeats, about one in nine distances between the minima, and one in seven Huang–Rhys factors, moved by 10% or more. Searching 26 crossings in all coordinates changed their barriers by about 20% of their mean, and lowered 5 by over 0.1 eV. In a small cell, VASP's HSE06 repeated 172 sums of the two relaxation energies to 0.3% of their mean in the wider gaps, and to 0.5% in the narrower. In one more it ended in another electronic state, and was 55% higher. A barrier that rests on an extended curve is rough. Searching 47 defects again, with three times the random moves, found a state that was over 0.1 eV lower at 5 of their 154 stable charges (3%), all in oxides.", "definitions": "Q is the mass-weighted distance along the straight line from the higher charge's minimum (x = 0) to the lower's (x = 1). A charge's relaxation energy is its energy at the other's structure above its own minimum. Its phonon energy is from the cell's curvature along Q about that minimum, and its Huang–Rhys factor counts the phonons in its relaxation. A barrier on the curves is the least classical energy at which the two states meet, with the carrier at its band's edge. Tunnelling or a crossing off the line can make a real activation energy far lower, and a repulsive centre's field adds to it. Marcus's is (released − λ)²/4λ, for the mean relaxation energy λ, where the two are within twofold. A capture is inverted if it releases more than the final charge's relaxation energy. Light's energies are vertical ones, between the level and that band's edge. They're given where they lie in the gap and both charges keep the carrier on the defect, and don't show that it glows. A width is at half height, for a Gaussian. It takes one vibration along the line for all those in the cell, and so is narrower than they would give wherever soft and stiff ones both take part. A cross-section is for direct capture by many phonons alone, into one final structure, and is the coefficient over √(3kT/m), with the density-of-states mass. It leaves out capture through excited or hydrogen-like states, other vibrations, Auger capture and light, so a real one can be far larger. The carrier is taken to be in its band, though many oxides trap holes by themselves. A host's atom between the sites, with an empty site beside it, has sometimes just swung aside by about 1 Å, with its bonds whole. A small v is a vacancy.", "notes_with_values_in_HSE06_unless_they_name_another_method": ["Some of these results are doubtful; see the notes after them."], "band_gap_eV": {"HSE06": 3.14, "DD-r²SCAN": 3.5, "HISS": 3.68, "r²SCAN": 2.61}, "level_above_valence_band_eV": {"HSE06": 1.21, "DD-r²SCAN": 1.31, "HISS": 1.39, "r²SCAN": 0.94}, "distance_between_the_minima_u½Å": {"HSE06": 0.83, "DD-r²SCAN": 0.85, "HISS": 0.84, "r²SCAN": 0.82}, "longest_move_of_an_atom_Å": {"HSE06": 0.07, "DD-r²SCAN": 0.07, "HISS": 0.07, "r²SCAN": 0.06}, "part_of_each_relaxation_energy_from_ions_beyond_the_cell_eV": 0.09, "states": [{"charge": 2, "net_spin_μB": 0, "structure_in_HSE06": "One Fe lies between the sites, with 6 Si at 2.11 to 2.62 Å and 6 C at 2.12 to 2.17 Å. Only an atom's twelve nearest neighbours are counted, and others may be as near as the last.", "relaxation_energy_eV": {"HSE06": 0.42, "DD-r²SCAN": 0.44, "HISS": 0.47, "r²SCAN": 0.37}, "phonon_energy_meV": {"HSE06": 64, "DD-r²SCAN": 64, "HISS": 68, "r²SCAN": 60}, "Huang_Rhys_factor": {"HSE06": 5.9, "DD-r²SCAN": 6.2, "HISS": 6.3, "r²SCAN": 5.5}}, {"charge": 1, "net_spin_μB": 1, "structure_in_HSE06": "One Fe lies between the sites, with 6 Si at 2.10 to 2.57 Å and 6 C at 2.12 to 2.27 Å. Only an atom's twelve nearest neighbours are counted, and others may be as near as the last.", "relaxation_energy_eV": {"HSE06": 0.4, "DD-r²SCAN": 0.41, "HISS": 0.45, "r²SCAN": 0.35}, "phonon_energy_meV": {"HSE06": 62, "DD-r²SCAN": 61, "HISS": 66, "r²SCAN": 58}, "Huang_Rhys_factor": {"HSE06": 5.8, "DD-r²SCAN": 6.0, "HISS": 6.2, "r²SCAN": 5.2}}], "electron_capture": {"reaction": "Fe_i(+2) + e⁻ → Fe_i(+1)", "centre": "attractive", "energy_released_eV": {"HSE06": 1.93, "DD-r²SCAN": 2.19, "HISS": 2.29, "r²SCAN": 1.66}, "barrier_rests_on_an_extended_curve_in": "HSE06, DD-r²SCAN, HISS and r²SCAN", "Marcus's_barrier_eV": {"HSE06": 1.39, "DD-r²SCAN": 1.84, "HISS": 1.82, "r²SCAN": 1.18}, "emitted_light_eV": {"HSE06": 1.53, "DD-r²SCAN": 1.78, "HISS": 1.84, "r²SCAN": 1.32}, "its_width_at_0_K_eV": {"HSE06": 0.4, "DD-r²SCAN": 0.4, "HISS": 0.43, "r²SCAN": 0.37}, "absorbed_light_that_frees_the_carrier_eV": {"HSE06": 2.35, "DD-r²SCAN": 2.63, "HISS": 2.76, "r²SCAN": 2.04}, "doubts_on_the_cross_section": "In HSE06 the capture releases over three times its relaxation energy, where one vibration gives far too little, and other routes usually take over. An attractive centre often captures much faster through its hydrogen-like states.", "direct_multiphonon_cross_section_at_300_K_cm²": {"HSE06": 3.7e-21, "DD-r²SCAN": 1.2e-23, "HISS": 4.5e-23, "r²SCAN": 3.9e-20}, "its_range_among_the_hybrids_in_decades": 2.5, "in_HSE06": {"coupling_eV_per_u½Å": 0.07, "coupling_taken_at": "Fe_i(+1)", "Sommerfeld_factor_at_300_K": 19.0, "coefficient_at_300_K_cm³_per_s": 7.4e-14, "cross_section_cm²": {"150 K": 3.6e-21, "450 K": 8.8e-21}, "its_activation_energy_near_300_K_eV": 0.03}}, "hole_capture": {"reaction": "Fe_i(+1) + h⁺ → Fe_i(+2)", "centre": "repulsive", "energy_released_eV": {"HSE06": 1.21, "DD-r²SCAN": 1.31, "HISS": 1.39, "r²SCAN": 0.94}, "Marcus's_barrier_eV": {"HSE06": 0.38, "DD-r²SCAN": 0.47, "HISS": 0.47, "r²SCAN": 0.23}, "emitted_light_eV": {"HSE06": 0.79, "DD-r²SCAN": 0.88, "HISS": 0.92, "r²SCAN": 0.57}, "its_width_at_0_K_eV": {"HSE06": 0.42, "DD-r²SCAN": 0.43, "HISS": 0.45, "r²SCAN": 0.39}, "absorbed_light_that_frees_the_carrier_eV": {"HSE06": 1.61, "DD-r²SCAN": 1.72, "HISS": 1.84, "r²SCAN": 1.29}, "direct_multiphonon_cross_section_at_300_K_cm²": {"HSE06": 4.8e-21, "DD-r²SCAN": 1.9e-21, "HISS": 1.7e-21, "r²SCAN": 3e-20}, "its_range_among_the_hybrids_in_decades": 0.5, "in_HSE06": {"coupling_eV_per_u½Å": 0.025, "coupling_taken_at": "Fe_i(+1)", "Sommerfeld_factor_at_300_K": 0.0028, "coefficient_at_300_K_cm³_per_s": 4.4e-14, "cross_section_cm²": {"150 K": 5.4e-22, "450 K": 2e-20}, "its_activation_energy_near_300_K_eV": 0.09}}, "agreement_between_methods": {"the_level_lies": {"in the gap's lower half": "HSE06, DD-r²SCAN, HISS and r²SCAN"}, "the_lower_barrier_on_the_curves_is": {"the hole's": "HSE06, DD-r²SCAN, HISS and r²SCAN"}, "the_electron's_capture_is": {"inverted": "HSE06, DD-r²SCAN, HISS and r²SCAN"}, "the_hole's_capture_is": {"inverted": "HSE06, DD-r²SCAN, HISS and r²SCAN"}, "range_of_λ_among_the_hybrids_as_percent_of_its_mean": 11}, "atoms_in_HSE06": {"orbital_that_takes_the_carrier": "By Löwdin's projections at x = 0.5 and one k-point, which can make like atoms differ, it has 63% on Fe1 (mostly d), and 2% on the half of the atoms that is furthest from the defect.", "bonds_and_near_distances_that_change_most_Å_from_+2_to_+1": ["C6–Fe1 2.171 → 2.270", "C4–Fe1 2.171 → 2.269", "Si5–Fe1 2.618 → 2.541", "C3–Si7 1.917 → 1.864", "Si6–C2 1.917 → 1.864", "Si4–Fe1 2.616 → 2.570"], "columns": "atom | place at x = 0, in Å from the defect's middle | move to x = 1, in Å | moments at x = 0 and 1, in μB | Bader charges likewise", "nearest_atoms": ["Fe1 | 0.00 0.00 0.00 | -0.02 -0.01 0.06 | 0.00 0.85 | 0.48 0.26", "Si1 | -1.71 0.98 -0.76 | 0.03 0.01 0.01 | 0.00 0.01 | 2.82 2.79", "Si2 | 0.00 -1.97 -0.76 | 0.03 0.02 0.01 | 0.00 0.01 | 2.82 2.79", "Si3 | 1.71 0.99 -0.76 | -0.04 -0.02 -0.01 | 0.00 0.01 | 2.82 2.78", "C1 | 1.52 0.88 1.19 | 0.01 0.00 0.01 | 0.00 -0.01 | -2.74 -2.78", "C2 | 0.00 -1.76 1.19 | 0.00 -0.06 0.03 | 0.00 0.01 | -2.74 -2.79", "C3 | -1.52 0.88 1.19 | -0.05 0.03 0.03 | 0.00 0.01 | -2.74 -2.79", "C4 | 0.00 1.75 -1.29 | 0.00 0.05 -0.03 | 0.00 0.02 | -2.67 -2.73", "C5 | -1.51 -0.87 -1.29 | 0.00 0.00 0.00 | 0.00 -0.01 | -2.67 -2.70", "C6 | 1.51 -0.87 -1.29 | 0.04 -0.02 -0.03 | 0.00 0.02 | -2.67 -2.73", "Si4 | 0.00 1.83 1.87 | -0.01 -0.01 -0.01 | 0.00 0.00 | 2.86 2.85", "Si5 | -1.58 -0.92 1.87 | 0.01 0.01 -0.02 | 0.00 0.01 | 2.86 2.85", "Si6 | 0.00 -3.57 1.82 | 0.00 -0.01 0.01 | 0.00 0.01 | 2.87 2.88", "Si7 | -3.09 1.78 1.82 | -0.01 0.00 0.01 | 0.00 0.01 | 2.87 2.88"]}, "curves_in_HSE06": {"columns": "x | Q in u½Å | the cell's energy in eV above its own minimum, of Fe_i(+2) | of Fe_i(+1). Brackets mark a point that the curve leaves out, as one charge's electrons are changing their state there or before it, and a dash one that wasn't obtained.", "points": ["-2.73 | -2.26 | 2.605 | –", "-2.02 | -1.67 | 1.404 | –", "-1.33 | -1.10 | 0.603 | –", "-0.65 | -0.53 | 0.141 | (0.745)", "0.00 | 0.00 | 0.000 | 0.315", "0.25 | 0.21 | 0.021 | 0.178", "0.50 | 0.41 | 0.084 | 0.080", "0.75 | 0.62 | 0.188 | 0.020", "1.00 | 0.83 | 0.334 | 0.000", "1.66 | 1.38 | 0.919 | 0.142", "2.36 | 1.96 | 1.840 | 0.603", "3.07 | 2.54 | 3.083 | 1.403", "3.81 | 3.16 | 4.702 | 2.602"]}, "host_crystal": {"primitive_cell_Å": ["3.0779 0.0000 0.0000", "-1.5390 2.6655 0.0000", "0.0000 0.0000 10.0772"], "supercell_matrix": [[0, 4, 0], [2, -1, -1], [-5, -2, 0]], "nearest_image_Å": 12.3, "means_over_directions_in_r²SCAN": {"optical_permittivity": 6.64, "static_permittivity": 10.0, "mean_longitudinal_optical_phonon_meV": 121}, "masses_of_one_band_and_valley_in_HSE06": {"electron": {"density_of_states": 0.35, "harmonic_mean": 0.34}, "hole": {"density_of_states": 1.6, "harmonic_mean": 0.68}}}, "notes_on_the_results": {"notes_with_values_in_HSE06_unless_they_name_another_method": ["This Fe_i(+1) lies 0.31 eV above the lowest that was found at that charge, which has a net spin of 3 μB against this one's 1. The level between the two charges' lowest states is at 0.90 eV from the valence band's edge.", "At its own structure Fe_i(+1) has a lower electronic state than the one whose values are given: by 0.11 eV in HSE06 (net spin 3 μB), 0.18 eV in DD-r²SCAN (net spin 3 μB) and 0.16 eV in HISS (net spin 3 μB).", "At the other charge's structure Fe_i(+1) has a lower electronic state than the one whose values are given: by 0.07 eV in DD-r²SCAN (net spin 3 μB) and 0.07 eV in HISS (net spin 3 μB).", "One carrier changes the net spin by only 1 μB, so no single capture joins the two charges' lowest states."]}, "run_times": ["HSE06 relaxation and search for lower electronic states in our DFT code, 4 runs (161 atoms): 33 to 160 s each on one H100.", "HSE06 in our DFT code: both charges' relaxations, the points of both curves, and the searches for lower electronic states (161 atoms): 339 s on one H100.", "HSE06 relaxation of the perfect supercell, and band edges in the primitive cell, in our DFT code (160 atoms): 12 s on one H200.", "HSE06 electron–phonon couplings with the band edges in our DFT code (161 atoms): 117 s on one H100.", "DD-r²SCAN in our DFT code: both charges' relaxations, the points of both curves, and the searches for lower electronic states (161 atoms): 575 s on one H100.", "DD-r²SCAN relaxation of the perfect supercell, and band edges in the primitive cell, in our DFT code (160 atoms): 15 s on one H200.", "HISS in our DFT code: both charges' relaxations, the points of both curves, and the searches for lower electronic states (161 atoms): 389 s on one H100.", "HISS relaxation of the perfect supercell, and band edges in the primitive cell, in our DFT code (160 atoms): 33 s on one H200.", "r²SCAN in our DFT code: both charges' relaxations, the points of both curves, and the searches for lower electronic states (161 atoms): 3,304 s on 32 vCPUs (AMD EPYC 9755).", "r²SCAN relaxation of the perfect supercell, and band edges in the primitive cell, in our DFT code (160 atoms): 17 s on 32 vCPUs (AMD EPYC)."]}